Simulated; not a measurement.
{"formula": "Sr2PdPt4As3", "space_group": "P-4m2", "property": "orbital make-up of the electronic states", "method": {"name": "r²SCAN, with Löwdin's projections of the states", "program": "our DFT code", "known_error": "In our tests on 61 crystals, our DFT code and VASP agreed within 0.05 eV on a centre and 1 point on a share nine times in ten, but another choice of orbitals often changes a share by 10 to 60% of itself, and typically moves a centre by 0.1 eV, or by 0.3 for an early metal's d and 0.7 for a metal's p."}, "notes": ["Our DFT code projects the states on free atoms' orbitals, made orthogonal by Löwdin's method, and our own script averages over energy, so counts and shares are approximate.", "A shell's centre is the mean energy of the middle 80% of its filled states, over all its element's atoms, and its marks are the means around their 10% and 90% points. Its count includes its share of the bonds, so a formally empty shell has one too.", "Energies are from the Fermi level, and states are counted down to −12 eV, or −17 for As 4s and As 4p. A shell may have gaps between its marks, so its centre is a mean and needn't be a level. Weight in a distant band can pull a mark far out, and the centre too.", "Densities of states are of both spins, and are converged to about 5%, except beside narrow peaks and in dips. Those at the Fermi level are averaged over about 0.1 eV, so beside a steep edge they take in its tail.", "The rest of the states lies in shells that aren't named, such as most elements' outer s, or in no orbital, as between the atoms. Most metals' empty p shells aren't projected on, so their neighbours' counts and shares take in part of that weight.", "The empty d shell of Sr is projected on for the shares, and not for the counts.", "The d shell of Sr is wide enough to take in part of the neighbours' states, so its weight at the Fermi level can be too high.", "These states are calculated without spin–orbit coupling, which would split Pt 5d."], "values": {"filled_shells": {"Pd 4d": {"electrons_per_atom": 9.5, "centre_eV": -2.49, "lower_mark_eV": -4.6, "upper_mark_eV": -0.7}, "Pt 5d": {"electrons_per_atom": 9.0, "centre_eV": -3.48, "lower_mark_eV": -5.4, "upper_mark_eV": -1.2}, "As 4s": {"electrons_per_atom": 1.7, "centre_eV": -11.85, "lower_mark_eV": -12.8, "upper_mark_eV": -5.0}, "As 4p": {"electrons_per_atom": 3.7, "centre_eV": -4.37, "lower_mark_eV": -6.5, "upper_mark_eV": -0.7}}, "states_at_the_fermi_level_per_eV_per_atom": 0.46, "mean_states_per_eV_per_atom_in_ranges_from_the_fermi_level": {"−1.5 to 0 eV": 0.71, "−0.3 to 0 eV": 0.58, "0 to 0.3 eV": 0.44, "0 to 1.5 eV": 0.34}, "shares_at_the_fermi_level_percent": {"Pt 5d": 37, "As 4p": 27, "Pd 4d": 12, "Sr 4d": 11, "As 4s": 3, "the rest": 10}, "states_at_the_fermi_level_per_eV_per_atom_of_its_element": {"Sr 4d": 0.25, "Pd 4d": 0.57, "Pt 5d": 0.42, "As 4s": 0.044, "As 4p": 0.41}}, "structure": {"cell": {"a": 4.45, "c": 10.038}, "sites": [["Sr", "2g", 0, 0.5, 0.2428], ["Pd", "1a", 0, 0, 0], ["Pt", "1c", 0.5, 0.5, 0.5], ["Pt", "1d", 0, 0, 0.5], ["Pt", "2g", 0, 0.5, 0.8651], ["As", "1b", 0.5, 0.5, 0], ["As", "2g", 0, 0.5, 0.6257]], "relaxed_in": "r²SCAN", "starting_structure": "a calculated one from the Alexandria database"}, "ground_state": {"method": "r²SCAN", "program": "our DFT code", "energy_above_hull_meV_per_atom": 103, "magnetic_order": "none"}, "notes_on_the_results": {"notes": ["Within 1.5 eV of the Fermi level the density of states, per eV and atom and averaged over about 0.1 eV, is highest (1.00) at the lower end of that range. Within 1.5 eV of the Fermi level it is lowest (0.24) at +0.90 eV."]}, "run_times": {"this_property": ["Our DFT code, r²SCAN single point with density of states, 2 runs (10 atoms, 256 k-points, 1,575-point k-mesh for the density of states): 51 to 71 s each on 16 vCPUs (Intel Xeon).", "Of these, the runs added for the analysis of the shells (methods run: r²SCAN) used 19 vCPU-minutes.", "Of these, the runs added for the analysis of the Fermi level (methods run: r²SCAN) used 14 vCPU-minutes.", "A calculation may also rest on runs that weren't added for it."]}}